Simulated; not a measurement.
{"formula": "YMgRh2", "space_group": "P4/mmm", "property": "optical response and colour of a metal", "method": {"name": "r²SCAN", "program": "dft", "known_error": "In our tests on 21 metals, its reflectance near 633 nm missed the measured one by 4 percentage points in the median, but by 19 to 28 in copper, TiN and AuAl₂, and in an earlier test by 38 in VN."}, "notes": ["The spectrum is that of independent particles, without local fields or spin–orbit coupling. The free electrons' damping isn't calculated, but taken as 0.1 eV. The transitions between bands are smeared by 0.1 eV, and their lifetimes, which would smooth peaks and dips, are left out.", "A reflectance is a flat surface's at normal incidence, and the colour is that of its mirror reflection in daylight. They and ε are means over polarisations. The film is free-standing and has that mean ε, and the sunlight is AM1.5G. The sphere is far smaller than the wavelength, and a value for a range is a mean over photon energy.", "The lowest plasmon is taken as the first energy at which ε₁ rises through zero with an ε₂ under 2, or under 5 if that zero is sharp. The strongest peak of energy loss can lie far higher. Over 8 eV ε₁ often grazes zero, so the plasmon can be many eV wide, and another zero could have counted. Its energy hasn't been tested against measurement."], "structure": {"cell": {"a": 3.294, "c": 6.388}, "sites": [["Y", "1a", 0, 0, 0], ["Mg", "1b", 0, 0, 0.5], ["Rh", "2h", 0.5, 0.5, 0.269]], "relaxed_in": "r²SCAN", "starting_structure": "a calculated one from the Open Quantum Materials Database"}, "values": {"unscreened_plasma_energy_of_free_electrons_eV": 5.25, "least_unscreened_plasma_energy_over_polarisations_eV": 4.87, "polarisation_of_plasmon_and_onset": "along c", "lowest_plasmon_eV": 9.62, "interband_onset_eV": null, "reflectance_percent": {"450 nm": 41, "550 nm": 54, "633 nm": 59, "650 nm": 60}, "permittivity_at_633_nm": {"ε1": -6.7, "ε2": 14}, "interband_ε2": {"0.5 eV": 28, "0.75 eV": 47, "1 eV": 44, "1.25 eV": 28, "1.5 eV": 19, "2 eV": 13, "3 eV": 8.2, "5 eV": 8.3}, "plasmonic_quality_−ε1/ε2_at_633_nm": 0.48, "colour_CIELAB": {"L*": 79, "a*": 0, "b*": 13, "C*": 13}, "sunlight_absorbed_by_an_opaque_piece_percent": 38, "daylight_through_a_10_nm_film_percent": 36, "width_of_hyperbolic_range_eV": 0.0, "absorption_of_a_small_sphere_in_water_um2_per_um3": {"400 to 700 nm": 24, "700 to 1350 nm": 5.1}, "mean_interband_ε2_from_800_to_2500_nm": 35}, "ground_state": {"method": "r²SCAN", "program": "dft", "energy_above_hull_meV_per_atom": 22, "magnetic_order": "none"}, "notes_on_the_results": {"notes": ["The free electrons' plasma energy is 5.25 eV (4.9 across c and 5.9 along c). The plasmon is given for light polarised along c, where the crystal conducts best. That polarisation's ε₁ first rises through zero at 3.18 eV, but with an ε₂ of 7.4 that is too damped to count as a plasmon. The lowest zero that is sharp, or has little loss, is the plasmon at 9.62 eV.", "Up to 8 eV, the mean ε₂ of the transitions between bands has local peaks of 51 at 0.8 eV and 11 at 3.9 eV. For light polarised along c, the ε₂ of the transitions between bands is already over 1 at 0.3 eV, the lowest energy that is looked at, so no onset is given. A clear window, in which it stays under 1 just above the plasmon, is looked for only where the plasmon lies under 5 eV.", "The absorption of a small sphere of it in water has no strong, clear peak between 0.5 and 5 eV, but rises to 55 μm² per μm³ by 5 eV. The sphere's plasmon needs ε₁ near −3.5 and a small ε₂.", "From 4.37 eV to 5.34 eV, ε₁ is negative for one polarisation and positive for another, and that is the widest of several such stretches. But to count as hyperbolic it has to be larger in size than ε₂ in both, and no such range is 0.05 eV wide. Within that stretch it comes nearest at 5.19 eV, where ε is −1.5 + 8.5i across c and 1.6 + 9.4i along c.", "The remaining notes are on the crystal's structure and ground state.", "The crystal lies 22 meV per atom above another structure of this formula, one from the Materials Project in space group Fm-3m."]}, "run_times": {"this_property": ["r²SCAN single point with independent-particle optics (4 atoms, 968 k-points, 484-point k-mesh for the optics, 65 bands, k·p interpolation between the k-points): 32 s on 4 vCPUs (Intel Xeon)."]}}